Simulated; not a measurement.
{"material": "amorphous Al₁O₁.₀₉N₀.₂₇ on Ge", "family": "amorphous insulators on silicon, germanium and other cubic channels", "design": {"channel": "Ge", "host": "Al", "guest": null, "share": 0.3, "nitrogen": 0.2}, "what": "one periodic stack of amorphous Al₁O₁.₀₉N₀.₂₇ and Ge(001), with two interfaces", "formula": "Al67Ge88N21O85", "method": "A stack is periodic, with two abrupt interfaces on Ge(001), and has no native oxide, interlayer, hydrogen or fixed charge. The insulator has just enough extra anions to take the electrons of the faces' cut bonds. The insulator was melted and quenched between the faces by the learned potential PET-MAD, with every mass set to 25 u, under restraints that keep the channel whole, its back bonds free of anions, the anions apart and the film unpolarised. Then r²SCAN relaxed it for up to about eight steps at one k-point, with the channel's inner planes held, and lined up the two sides by the potentials at their atoms. The insulator's edges are medians over 6 cells of the glass alone, which PET-MAD quenched and r²SCAN relaxed. They are from PBE0 with 1/ε∞ of exact exchange, in one snapshot of PET-MAD's zero-point and 300 K vibrations. The channel's edges are HSE06's at r²SCAN's lattice, with the valence edge raised as spin–orbit coupling raises r²SCAN's. The code is our DFT code, but for the channel's lattice and spin–orbit shift and the glass's ε∞, which are VASP's.", "check_against_measurements": {"summary": "This method failed its check, against internal photoemission from one group on 12 channels and photoemission from seven groups on silicon. Between channels, a change in the insulator's conduction edge over the channel's valence edge was 0.68 eV off (root mean square), where 0.5 was allowed and predicting no change gives 0.70. A change of insulator was 0.69 eV off for electrons, against 0.64, and 0.87 for holes, against 0.92. Without silica, both were about twice as far off as predicting no change. Against internal photoemission, the conduction edges of insulators other than silica lay 0.5 eV too low on silicon, on average, and 0.5 eV too high on germanium. Barriers for holes were 0.7 eV too high on average, and Al₂O₃'s and HfO₂'s on silicon 0.9 to 2.3 eV too high. Nine of the alloy channels weren't compared, SiGe among them. The channel's gap, which the barrier for electrons subtracts, is unchecked, as are the density, the permittivity and the bonds.", "properties": {}}, "caveats": ["The potential feels no long-range field, and it sets where the ions near the interface end up, and so the interface's dipole. Melting eight pairs again in r²SCAN moved their mean barriers by up to 0.7 eV, and the standard errors leave that out.", "A stack has a gap if r²SCAN gives it over 0.3 eV at its one k-point. The others are averaged in, and the mean is unsound if they are the majority.", "By our own rule, a cell is partly crystallised if its cations' strongest Bragg peak is over half a perfect crystal's. Glassy ones have 0.15 to 0.4 of it, and some lie between.", "The hybrid's gaps of these glasses can miss those of real films by about 2 eV either way. Silica's is 9.9 eV against a measured 8.9 (Afanas'ev and Stesmans, 2000)."], "against_photoemission": "This very pair wasn't compared. In the check's Al₂O₃ on Ge, the insulator's conduction edge over the channel's valence edge is 0.58 eV above one group's measured value, and the barrier for holes is 0.48 eV above what follows from that group's gap of the insulator. Nitrogen moves the valence edge, and this design may miss by another amount.", "this_stack": {"electron_barrier_ev": null, "hole_barrier_ev": null, "r2scan_gap_at_one_k_point_ev": 0.052}, "mean_of_all_stacks": {"electron_barrier_ev": null, "hole_barrier_ev": null, "percent_with_a_gap": 40.0}, "partly_crystallised": false, "strongest_bragg_peak_of_the_cations": 0.161, "mean_atom_of_the_channel_faces": {"bonds_to_insulator_anions": 1.75, "bonds_to_insulator_cations": 0.062, "bonds_along_the_face": 0.25, "share_with_under_four_bonds": 0.125}, "largest_force_left_ev_angstrom": 0.16, "quench_ps": 14.4, "structure_from_learned_potential": {"lattice_angstrom": [[11.361, 0.0, 0.0], [0.0, 11.361, 0.0], [0.0, 0.0, 32.698]], "sites_fractional": [["Ge", 0.0334, 0.0309, 0.4378], ["Ge", 0.23, 0.2455, 0.4438], ["Ge", 0.0404, 0.5472, 0.4342], ["Ge", 0.2457, 0.7558, 0.4206], ["Ge", 0.4586, 0.9597, 0.4276], ["Ge", 0.7411, 0.2424, 0.4343], ["Ge", 0.5332, 0.5591, 0.4478], ["Ge", 0.7244, 0.6888, 0.4321], ["Ge", 0.1293, 0.3791, 0.3938], ["Ge", 0.3667, 0.135, 0.3948], ["Ge", 0.1192, 0.8909, 0.3859], ["Ge", 0.3842, 0.6166, 0.3904], ["Ge", 0.616, 0.3877, 0.3975], ["Ge", 0.8841, 0.1279, 0.3934], ["Ge", 0.6322, 0.8636, 0.395], ["Ge", 0.8811, 0.6176, 0.3873], ["Ge", 0.0021, 0.2571, 0.3489], ["Ge", 0.2549, 0.0076, 0.3466], ["Ge", 0.9974, 0.7543, 0.3465], ["Ge", 0.253, 0.4954, 0.3481], ["Ge", 0.502, 0.2517, 0.3507], ["Ge", 0.7516, 0.9997, 0.3507], ["Ge", 0.5028, 0.7502, 0.3477], ["Ge", 0.7486, 0.4929, 0.3477], ["Ge", 0.125, 0.125, 0.304], ["Ge", 0.375, 0.375, 0.304], ["Ge", 0.125, 0.625, 0.304], ["Ge", 0.375, 0.875, 0.304], ["Ge", 0.625, 0.125, 0.304], ["Ge", 0.875, 0.375, 0.304], ["Ge", 0.625, 0.625, 0.304], ["Ge", 0.875, 0.875, 0.304], ["Ge", 0.0, 0.0, 0.2606], ["Ge", 0.25, 0.25, 0.2606], ["Ge", 0.0, 0.5, 0.2606], ["Ge", 0.25, 0.75, 0.2606], ["Ge", 0.5, 0.0, 0.2606], ["Ge", 0.75, 0.25, 0.2606], ["Ge", 0.5, 0.5, 0.2606], ["Ge", 0.75, 0.75, 0.2606], ["Ge", 0.125, 0.375, 0.2172], ["Ge", 0.375, 0.125, 0.2172], ["Ge", 0.125, 0.875, 0.2172], ["Ge", 0.375, 0.625, 0.2172], ["Ge", 0.625, 0.375, 0.2172], ["Ge", 0.875, 0.125, 0.2172], ["Ge", 0.625, 0.875, 0.2172], ["Ge", 0.875, 0.625, 0.2172], ["Ge", 0.0, 0.25, 0.1737], ["Ge", 0.25, 0.0, 0.1737], ["Ge", 0.0, 0.75, 0.1737], ["Ge", 0.25, 0.5, 0.1737], ["Ge", 0.5, 0.25, 0.1737], ["Ge", 0.75, 0.0, 0.1737], ["Ge", 0.5, 0.75, 0.1737], ["Ge", 0.75, 0.5, 0.1737], ["Ge", 0.125, 0.125, 0.1303], ["Ge", 0.375, 0.375, 0.1303], ["Ge", 0.125, 0.625, 0.1303], ["Ge", 0.375, 0.875, 0.1303], ["Ge", 0.625, 0.125, 0.1303], ["Ge", 0.875, 0.375, 0.1303], ["Ge", 0.625, 0.625, 0.1303], ["Ge", 0.875, 0.875, 0.1303], ["Ge", 0.9996, 0.0056, 0.0867], ["Ge", 0.2397, 0.2555, 0.0876], ["Ge", 0.004, 0.5067, 0.0826], ["Ge", 0.2449, 0.75, 0.0857], ["Ge", 0.5065, 0.9956, 0.0867], ["Ge", 0.7534, 0.2472, 0.0886], ["Ge", 0.4994, 0.5058, 0.0888], ["Ge", 0.7527, 0.7459, 0.0816], ["Ge", 0.128, 0.3754, 0.037], ["Ge", 0.3702, 0.1256, 0.0526], ["Ge", 0.1243, 0.8847, 0.0435], ["Ge", 0.3777, 0.6247, 0.0436], ["Ge", 0.6302, 0.3805, 0.051], ["Ge", 0.8881, 0.1449, 0.0422], ["Ge", 0.6206, 0.8727, 0.0367], ["Ge", 0.8795, 0.623, 0.0334], ["Ge", 0.9511, 0.3204, 0.9934], ["Ge", 0.271, 0.0016, 0.0045], ["Ge", 0.9897, 0.7903, 0.9934], ["Ge", 0.2989, 0.4656, 0.9966], ["Ge", 0.4948, 0.2552, 0.0147], ["Ge", 0.776, 0.9985, 0.0023], ["Ge", 0.4478, 0.7811, 0.9956], ["Ge", 0.7426, 0.4565, 0.9931], ["Al", 0.0961, 0.2242, 0.6653], ["O", 0.6734, 0.3495, 0.9555], ["N", 0.1386, 0.6707, 0.4513], ["Al", 0.865, 0.3987, 0.6726], ["N", 0.3929, 0.1281, 0.8437], ["Al", 0.004, 0.294, 0.8891], ["Al", 0.1411, 0.8414, 0.8145], ["Al", 0.2396, 0.2951, 0.746], ["Al", 0.2756, 0.4533, 0.6646], ["O", 0.7338, 0.2866, 0.562], ["Al", 0.7746, 0.8166, 0.7246], ["O", 0.6577, 0.7942, 0.6918], ["O", 0.0333, 0.0123, 0.9271], ["N", 0.9968, 0.4165, 0.8478], ["Al", 0.6644, 0.9759, 0.7958], ["Al", 0.857, 0.5708, 0.7526], ["Al", 0.983, 0.0721, 0.6033], ["O", 0.408, 0.4283, 0.6356], ["O", 0.0236, 0.0327, 0.5515], ["N", 0.2999, 0.8742, 0.8291], ["O", 0.1531, 0.2178, 0.89], ["O", 0.8206, 0.7055, 0.4724], ["O", 0.4249, 0.8132, 0.7272], ["O", 0.1622, 0.2029, 0.7869], ["Al", 0.3646, 0.4494, 0.8532], ["Al", 0.1448, 0.0713, 0.7524], ["Al", 0.4741, 0.0997, 0.6438], ["N", 0.9215, 0.8451, 0.7048], ["O", 0.4153, 0.7081, 0.8029], ["Al", 0.0995, 0.3387, 0.808], ["O", 0.2866, 0.6099, 0.6495], ["Al", 0.9309, 0.6142, 0.607], ["Al", 0.1658, 0.6912, 0.6268], ["Al", 0.8987, 0.2119, 0.7373], ["Al", 0.4295, 0.5802, 0.6241], ["O", 0.4932, 0.2106, 0.5247], ["N", 0.3473, 0.8871, 0.978], ["N", 0.8921, 0.7095, 0.8429], ["Al", 0.8892, 0.0477, 0.9149], ["O", 0.6595, 0.6948, 0.5371], ["Al", 0.6668, 0.4744, 0.7345], ["O", 0.8704, 0.9704, 0.6211], ["O", 0.223, 0.219, 0.5436], ["O", 0.7339, 0.3764, 0.8536], ["N", 0.0788, 0.8996, 0.768], ["O", 0.8078, 0.7092, 0.6319], ["O", 0.7797, 0.0893, 0.9521], ["O", 0.9864, 0.2888, 0.9423], ["O", 0.3678, 0.9868, 0.6594], ["Al", 0.1585, 0.1011, 0.9266], ["O", 0.822, 0.853, 0.5376], ["Al", 0.1337, 0.5819, 0.7665], ["N", 0.352, 0.8589, 0.4475], ["Al", 0.8458, 0.3835, 0.8175], ["Al", 0.8468, 0.1368, 0.8275], ["Al", 0.3359, 0.3174, 0.6048], ["Al", 0.7535, 0.7122, 0.8171], ["Al", 0.5163, 0.3586, 0.925], ["N", 0.1288, 0.1322, 0.4664], ["O", 0.4521, 0.6777, 0.9503], ["Al", 0.3156, 0.6437, 0.9237], ["Al", 0.0074, 0.5993, 0.834], ["N", 0.3021, 0.0048, 0.7546], ["Al", 0.0792, 0.8104, 0.7195], ["N", 0.3971, 0.1717, 0.6037], ["Al", 0.6553, 0.1845, 0.5338], ["N", 0.9127, 0.4512, 0.6227], ["O", 0.6467, 0.7501, 0.9078], ["Al", 0.5178, 0.5981, 0.7936], ["O", 0.2226, 0.8343, 0.6061], ["Al", 0.6614, 0.2148, 0.683], ["O", 0.0651, 0.7785, 0.9477], ["O", 0.6365, 0.0953, 0.6429], ["Al", 0.6593, 0.8762, 0.8816], ["O", 0.7601, 0.1764, 0.7208], ["Al", 0.2982, 0.7112, 0.844], ["O", 0.5305, 0.6603, 0.6541], ["Al", 0.9614, 0.9063, 0.524], ["O", 0.39, 0.3417, 0.8921], ["Al", 0.2069, 0.3784, 0.5281], ["Al", 0.6541, 0.8759, 0.546], ["O", 0.5111, 0.9824, 0.7868], ["O", 0.7606, 0.9429, 0.7554], ["O", 0.902, 0.1689, 0.8783], ["O", 0.2458, 0.3656, 0.835], ["O", 0.6827, 0.1032, 0.8296], ["O", 0.6819, 0.8497, 0.8278], ["O", 0.6003, 0.3515, 0.7162], ["Al", 0.1525, 0.0952, 0.5231], ["O", 0.7469, 0.3133, 0.6516], ["O", 0.4611, 0.6059, 0.5749], ["O", 0.7664, 0.4672, 0.7789], ["O", 0.2452, 0.7571, 0.8983], ["Al", 0.1355, 0.8678, 0.9097], ["Al", 0.9023, 0.8312, 0.6487], ["O", 0.5662, 0.4963, 0.9032], ["O", 0.4293, 0.3623, 0.9759], ["O", 0.1021, 0.5685, 0.6033], ["Al", 0.8236, 0.3154, 0.6029], ["O", 0.1823, 0.1872, 0.7098], ["O", 0.1113, 0.0718, 0.6364], ["Al", 0.53, 0.7086, 0.707], ["N", 0.9045, 0.2518, 0.793], ["Al", 0.0011, 0.5012, 0.5254], ["Al", 0.1664, 0.6834, 0.507], ["Al", 0.3949, 0.1023, 0.7853], ["Al", 0.9267, 0.9584, 0.7587], ["O", 0.8738, 0.8932, 0.9813], ["O", 0.4744, 0.6669, 0.4855], ["N", 0.63, 0.8665, 0.6019], ["Al", 0.8093, 0.698, 0.5258], ["O", 0.1579, 0.5364, 0.5195], ["N", 0.1569, 0.6654, 0.817], ["N", 0.2809, 0.0011, 0.5356], ["O", 0.9466, 0.2167, 0.6132], ["Al", 0.3961, 0.8634, 0.782], ["O", 0.2978, 0.7522, 0.5252], ["Al", 0.6685, 0.1957, 0.9486], ["N", 0.182, 0.3439, 0.6363], ["Al", 0.2917, 0.2423, 0.8643], ["Al", 0.5517, 0.1199, 0.8626], ["O", 0.5294, 0.9705, 0.8809], ["N", 0.911, 0.6061, 0.5512], ["Al", 0.6241, 0.4774, 0.8524], ["O", 0.0869, 0.8084, 0.5306], ["Al", 0.4177, 0.8111, 0.4969], ["O", 0.9889, 0.0858, 0.7371], ["Al", 0.7097, 0.0024, 0.6084], ["O", 0.2127, 0.1204, 0.9755], ["O", 0.0628, 0.8779, 0.861], ["O", 0.3521, 0.5879, 0.8741], ["N", 0.2973, 0.3456, 0.4785], ["O", 0.807, 0.508, 0.7062], ["Al", 0.0644, 0.416, 0.6051], ["O", 0.9697, 0.2985, 0.6959], ["O", 0.4965, 0.1866, 0.6875], ["O", 0.5772, 0.1489, 0.9878], ["O", 0.2479, 0.9911, 0.9041], ["Al", 0.5956, 0.6294, 0.9319], ["O", 0.1299, 0.6649, 0.7227], ["O", 0.9563, 0.9502, 0.4733], ["Al", 0.4308, 0.351, 0.5116], ["Al", 0.4556, 0.3049, 0.7177], ["O", 0.5795, 0.2147, 0.9049], ["O", 0.6874, 0.0455, 0.5556], ["O", 0.8111, 0.9346, 0.8892], ["O", 0.3249, 0.391, 0.7107], ["O", 0.967, 0.4727, 0.4735], ["O", 0.39, 0.2442, 0.7623], ["O", 0.157, 0.4233, 0.7649], ["O", 0.7847, 0.7047, 0.7626], ["O", 0.3452, 0.3945, 0.5561], ["O", 0.0214, 0.7457, 0.6329], ["O", 0.7058, 0.1914, 0.4812], ["O", 0.6404, 0.6151, 0.8286], ["O", 0.8927, 0.9898, 0.8147], ["Al", 0.6555, 0.7508, 0.6369], ["Al", 0.22, 0.9587, 0.6406], ["Al", 0.3321, 0.9265, 0.708], ["O", 0.2503, 0.5329, 0.9523], ["Al", 0.5383, 0.6038, 0.5314], ["Al", 0.3609, 0.9757, 0.8669], ["O", 0.1907, 0.8803, 0.6873], ["O", 0.9826, 0.5576, 0.78], ["O", 0.4891, 0.4613, 0.8215], ["O", 0.6768, 0.5847, 0.974], ["Al", 0.3642, 0.1317, 0.5519], ["N", 0.5607, 0.5903, 0.7414], ["Al", 0.2241, 0.8653, 0.5526], ["O", 0.5377, 0.8953, 0.5099], ["O", 0.0581, 0.3747, 0.5521], ["O", 0.5355, 0.4666, 0.498], ["Al", 0.9102, 0.8671, 0.8517]]}, "structure_after_r2scan": {"lattice_angstrom": [[11.361, 0.0, 0.0], [0.0, 11.361, 0.0], [0.0, 0.0, 32.698]], "sites_fractional": [["Ge", 0.026, 0.0251, 0.4376], ["Ge", 0.2235, 0.2385, 0.4445], ["Ge", 0.0335, 0.5426, 0.4342], ["Ge", 0.2394, 0.7516, 0.4205], ["Ge", 0.4526, 0.9535, 0.4272], ["Ge", 0.7315, 0.2334, 0.4348], ["Ge", 0.5259, 0.5537, 0.4468], ["Ge", 0.7168, 0.6817, 0.4329], ["Ge", 0.1261, 0.3757, 0.3934], ["Ge", 0.3629, 0.1329, 0.3948], ["Ge", 0.1151, 0.89, 0.3858], ["Ge", 0.3811, 0.6155, 0.3898], ["Ge", 0.612, 0.3853, 0.3979], ["Ge", 0.8807, 0.1261, 0.3933], ["Ge", 0.6318, 0.8616, 0.3954], ["Ge", 0.8769, 0.6199, 0.3869], ["Ge", 0.9998, 0.2548, 0.3487], ["Ge", 0.2531, 0.0044, 0.3468], ["Ge", 0.9967, 0.7524, 0.3463], ["Ge", 0.2507, 0.4941, 0.3482], ["Ge", 0.4997, 0.2498, 0.3508], ["Ge", 0.749, 0.9985, 0.3505], ["Ge", 0.5008, 0.7495, 0.348], ["Ge", 0.7472, 0.4915, 0.3481], ["Ge", 0.125, 0.125, 0.304], ["Ge", 0.375, 0.375, 0.304], ["Ge", 0.125, 0.625, 0.304], ["Ge", 0.375, 0.875, 0.304], ["Ge", 0.625, 0.125, 0.304], ["Ge", 0.875, 0.375, 0.304], ["Ge", 0.625, 0.625, 0.304], ["Ge", 0.875, 0.875, 0.304], ["Ge", 0.0, 0.0, 0.2606], ["Ge", 0.25, 0.25, 0.2606], ["Ge", 0.0, 0.5, 0.2606], ["Ge", 0.25, 0.75, 0.2606], ["Ge", 0.5, 0.0, 0.2606], ["Ge", 0.75, 0.25, 0.2606], ["Ge", 0.5, 0.5, 0.2606], ["Ge", 0.75, 0.75, 0.2606], ["Ge", 0.125, 0.375, 0.2172], ["Ge", 0.375, 0.125, 0.2172], ["Ge", 0.125, 0.875, 0.2172], ["Ge", 0.375, 0.625, 0.2172], ["Ge", 0.625, 0.375, 0.2172], ["Ge", 0.875, 0.125, 0.2172], ["Ge", 0.625, 0.875, 0.2172], ["Ge", 0.875, 0.625, 0.2172], ["Ge", 0.0, 0.25, 0.1737], ["Ge", 0.25, 0.0, 0.1737], ["Ge", 0.0, 0.75, 0.1737], ["Ge", 0.25, 0.5, 0.1737], ["Ge", 0.5, 0.25, 0.1737], ["Ge", 0.75, 0.0, 0.1737], ["Ge", 0.5, 0.75, 0.1737], ["Ge", 0.75, 0.5, 0.1737], ["Ge", 0.125, 0.125, 0.1303], ["Ge", 0.375, 0.375, 0.1303], ["Ge", 0.125, 0.625, 0.1303], ["Ge", 0.375, 0.875, 0.1303], ["Ge", 0.625, 0.125, 0.1303], ["Ge", 0.875, 0.375, 0.1303], ["Ge", 0.625, 0.625, 0.1303], ["Ge", 0.875, 0.875, 0.1303], ["Ge", 0.9989, 0.005, 0.0864], ["Ge", 0.2389, 0.2534, 0.0877], ["Ge", 0.0051, 0.5041, 0.0831], ["Ge", 0.2451, 0.7471, 0.0856], ["Ge", 0.506, 0.9943, 0.0867], ["Ge", 0.7527, 0.2462, 0.0886], ["Ge", 0.4997, 0.5048, 0.0886], ["Ge", 0.7512, 0.7469, 0.0819], ["Ge", 0.1251, 0.3719, 0.0366], ["Ge", 0.3641, 0.1185, 0.0522], ["Ge", 0.1232, 0.8811, 0.0436], ["Ge", 0.3752, 0.6184, 0.043], ["Ge", 0.6254, 0.3749, 0.0503], ["Ge", 0.8837, 0.1414, 0.0412], ["Ge", 0.6167, 0.8684, 0.0359], ["Ge", 0.8824, 0.6271, 0.036], ["Ge", 0.9474, 0.3148, 0.9934], ["Ge", 0.2712, 0.9923, 0.0027], ["Ge", 0.9871, 0.7862, 0.994], ["Ge", 0.2964, 0.4579, 0.9963], ["Ge", 0.4903, 0.2465, 0.0148], ["Ge", 0.7733, 0.9917, 0.0031], ["Ge", 0.4451, 0.7707, 0.9951], ["Ge", 0.7365, 0.4344, 0.9902], ["Al", 0.0941, 0.2098, 0.6671], ["O", 0.666, 0.3318, 0.9547], ["N", 0.1346, 0.6632, 0.4508], ["Al", 0.8554, 0.3814, 0.6716], ["N", 0.3835, 0.1114, 0.8429], ["Al", 0.9947, 0.2827, 0.8887], ["Al", 0.1313, 0.8224, 0.8143], ["Al", 0.2302, 0.2781, 0.7475], ["Al", 0.2661, 0.4407, 0.6654], ["O", 0.7103, 0.2847, 0.5613], ["Al", 0.7649, 0.8009, 0.7247], ["O", 0.6477, 0.7791, 0.6918], ["O", 0.024, 0.0011, 0.9278], ["N", 0.9836, 0.4032, 0.848], ["Al", 0.6556, 0.96, 0.7955], ["Al", 0.8471, 0.555, 0.752], ["Al", 0.9709, 0.0599, 0.6027], ["O", 0.3984, 0.4156, 0.6361], ["O", 0.016, 0.0193, 0.551], ["N", 0.2892, 0.8581, 0.8287], ["O", 0.1422, 0.2036, 0.8894], ["O", 0.8133, 0.6915, 0.473], ["O", 0.4143, 0.7967, 0.726], ["O", 0.1532, 0.1823, 0.7877], ["Al", 0.3508, 0.434, 0.8517], ["Al", 0.1369, 0.0508, 0.7529], ["Al", 0.463, 0.087, 0.644], ["N", 0.912, 0.829, 0.7051], ["O", 0.4056, 0.6929, 0.8019], ["Al", 0.0747, 0.3151, 0.8058], ["O", 0.2769, 0.5969, 0.6491], ["Al", 0.9221, 0.5997, 0.6072], ["Al", 0.156, 0.6773, 0.6262], ["Al", 0.8919, 0.1954, 0.7365], ["Al", 0.4195, 0.5669, 0.6233], ["O", 0.4816, 0.1989, 0.5235], ["N", 0.3458, 0.8763, 0.9767], ["N", 0.8823, 0.6935, 0.8432], ["Al", 0.8809, 0.0343, 0.9142], ["O", 0.65, 0.6842, 0.5368], ["Al", 0.6569, 0.4586, 0.7339], ["O", 0.8618, 0.9552, 0.6211], ["O", 0.2146, 0.2084, 0.5425], ["O", 0.7195, 0.3584, 0.8522], ["N", 0.0712, 0.8831, 0.7677], ["O", 0.7976, 0.695, 0.6316], ["O", 0.7725, 0.0761, 0.9521], ["O", 0.9758, 0.2861, 0.9421], ["O", 0.3562, 0.9737, 0.6585], ["Al", 0.1505, 0.0866, 0.9256], ["O", 0.8131, 0.8427, 0.5364], ["Al", 0.1221, 0.5626, 0.7666], ["N", 0.3471, 0.8525, 0.4467], ["Al", 0.8346, 0.3698, 0.8175], ["Al", 0.8405, 0.1219, 0.8269], ["Al", 0.3266, 0.3052, 0.6051], ["Al", 0.7442, 0.6954, 0.8169], ["Al", 0.5042, 0.3424, 0.9233], ["N", 0.1226, 0.1245, 0.4663], ["O", 0.4499, 0.6621, 0.9509], ["Al", 0.3144, 0.6298, 0.9227], ["Al", 0.9973, 0.5818, 0.8344], ["N", 0.2941, 0.9865, 0.7543], ["Al", 0.0699, 0.793, 0.7195], ["N", 0.3891, 0.1598, 0.6031], ["Al", 0.6416, 0.1746, 0.5341], ["N", 0.9012, 0.4364, 0.6218], ["O", 0.6393, 0.7363, 0.9078], ["Al", 0.5072, 0.5827, 0.7925], ["O", 0.2105, 0.8217, 0.6056], ["Al", 0.6506, 0.2015, 0.6837], ["O", 0.0623, 0.768, 0.9489], ["O", 0.6253, 0.08, 0.6435], ["Al", 0.6519, 0.8618, 0.8812], ["O", 0.7524, 0.1626, 0.7207], ["Al", 0.2906, 0.6952, 0.8431], ["O", 0.5211, 0.6468, 0.6529], ["Al", 0.954, 0.8942, 0.5232], ["O", 0.379, 0.3262, 0.8905], ["Al", 0.1991, 0.3677, 0.5283], ["Al", 0.6475, 0.8671, 0.5454], ["O", 0.5026, 0.9655, 0.7866], ["O", 0.7522, 0.9275, 0.7553], ["O", 0.8929, 0.1557, 0.8782], ["O", 0.2328, 0.3507, 0.8335], ["O", 0.6754, 0.0882, 0.829], ["O", 0.6754, 0.8345, 0.8277], ["O", 0.5911, 0.3338, 0.717], ["Al", 0.1437, 0.084, 0.5231], ["O", 0.734, 0.2995, 0.6513], ["O", 0.4484, 0.5943, 0.5738], ["O", 0.7559, 0.4517, 0.7784], ["O", 0.2406, 0.7419, 0.8984], ["Al", 0.1309, 0.8516, 0.9088], ["Al", 0.893, 0.8161, 0.649], ["O", 0.5583, 0.4805, 0.9033], ["O", 0.4237, 0.3525, 0.9755], ["O", 0.0926, 0.5538, 0.603], ["Al", 0.8058, 0.3034, 0.6015], ["O", 0.1764, 0.1705, 0.7108], ["O", 0.0994, 0.0617, 0.6361], ["Al", 0.5193, 0.6922, 0.7064], ["N", 0.9033, 0.2395, 0.7929], ["Al", 0.9939, 0.4905, 0.5255], ["Al", 0.1592, 0.6731, 0.5069], ["Al", 0.3863, 0.0847, 0.7846], ["Al", 0.9189, 0.9408, 0.758], ["O", 0.8672, 0.8826, 0.9827], ["O", 0.4673, 0.6594, 0.4847], ["N", 0.6268, 0.8533, 0.6015], ["Al", 0.7996, 0.6866, 0.5265], ["O", 0.1502, 0.5261, 0.519], ["N", 0.1476, 0.6474, 0.817], ["N", 0.2719, 0.9904, 0.5354], ["O", 0.9212, 0.2, 0.6068], ["Al", 0.3837, 0.8477, 0.781], ["O", 0.2903, 0.7435, 0.5241], ["Al", 0.658, 0.1785, 0.9478], ["N", 0.1731, 0.3297, 0.6362], ["Al", 0.2793, 0.2269, 0.8618], ["Al", 0.5425, 0.1047, 0.8615], ["O", 0.5219, 0.9558, 0.8805], ["N", 0.9024, 0.5946, 0.5512], ["Al", 0.6111, 0.4613, 0.8514], ["O", 0.0787, 0.7962, 0.53], ["Al", 0.4107, 0.8034, 0.4965], ["O", 0.9811, 0.0695, 0.737], ["Al", 0.7031, 0.9922, 0.6089], ["O", 0.2101, 0.1089, 0.9737], ["O", 0.0539, 0.8603, 0.8611], ["O", 0.346, 0.5725, 0.8733], ["N", 0.2901, 0.3406, 0.4784], ["O", 0.7984, 0.4904, 0.7058], ["Al", 0.0538, 0.4014, 0.605], ["O", 0.9619, 0.2796, 0.6939], ["O", 0.4847, 0.1728, 0.6877], ["O", 0.5692, 0.1368, 0.9883], ["O", 0.2391, 0.9755, 0.9036], ["Al", 0.5928, 0.6135, 0.9314], ["O", 0.1187, 0.6466, 0.7227], ["O", 0.9523, 0.9389, 0.4725], ["Al", 0.4232, 0.3425, 0.5118], ["Al", 0.4453, 0.2905, 0.7184], ["O", 0.5676, 0.1981, 0.9047], ["O", 0.6777, 0.0363, 0.5562], ["O", 0.8032, 0.9203, 0.8891], ["O", 0.3141, 0.376, 0.7114], ["O", 0.9609, 0.4656, 0.4729], ["O", 0.3808, 0.228, 0.7627], ["O", 0.1393, 0.4023, 0.7639], ["O", 0.7744, 0.6886, 0.7625], ["O", 0.3371, 0.3821, 0.5564], ["O", 0.0112, 0.7301, 0.6327], ["O", 0.6967, 0.1786, 0.4812], ["O", 0.6292, 0.5996, 0.8281], ["O", 0.8861, 0.9754, 0.8145], ["Al", 0.6462, 0.7365, 0.6372], ["Al", 0.2077, 0.9456, 0.6405], ["Al", 0.3226, 0.9109, 0.7072], ["O", 0.2459, 0.5217, 0.9519], ["Al", 0.5284, 0.5937, 0.5308], ["Al", 0.3519, 0.9593, 0.8661], ["O", 0.1794, 0.8661, 0.6868], ["O", 0.9712, 0.543, 0.7802], ["O", 0.4774, 0.4456, 0.8206], ["O", 0.6859, 0.5686, 0.9713], ["Al", 0.3553, 0.1204, 0.5513], ["N", 0.5494, 0.573, 0.7403], ["Al", 0.2156, 0.8544, 0.5524], ["O", 0.5316, 0.8861, 0.5094], ["O", 0.0503, 0.3637, 0.5515], ["O", 0.527, 0.458, 0.4974], ["Al", 0.9014, 0.8515, 0.8512]]}, "definitions": "The barrier for holes is the channel's valence edge less the insulator's, and that for electrons is the insulator's conduction edge less the channel's. By our own rule, the glass's valence edge passes over one filled level for every 20 anions, which in oxides usually puts it 0.2 to 0.7 eV under the highest, and with nitrogen can put it further. Its conduction edge passes over up to as many empty levels that are spread over fewer than ten atoms.", "notes_on_the_results": {"why_null": "Most of this design's stacks have no gap, so charge can cross their interfaces and pin the line-up. The mean barriers are left null, as are those of each stack with no gap."}, "run_times": ["r²SCAN and HSE06 on the channel's crystal in our DFT code (8 atoms): 44 s on 16 vCPUs (Intel Xeon).", "melt, quench and vibrations of the glass with PET-MAD, 6 runs (130 atoms): 1,934 to 3,005 s each on 4 vCPUs (AMD EPYC).", "r²SCAN relaxation of the glass in our DFT code, 6 runs (130 atoms): 76 to 394 s each on 16 vCPUs (AMD EPYC, Intel Xeon).", "levels of the glass in our DFT code, once with HSE06 and twice with dielectric-dependent PBE0, 6 runs (130 atoms): 138 to 437 s each on 16 vCPUs (AMD EPYC, Intel Xeon).", "melt and quench of the insulator on the channel with PET-MAD, 10 runs (261 atoms): 584 to 1,593 s each on 16 vCPUs (AMD EPYC, Intel Xeon).", "r²SCAN relaxation of the stack in our DFT code, 10 runs (261 atoms): 193 to 522 s each on 16 vCPUs (AMD EPYC, Intel Xeon)."]}